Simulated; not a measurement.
{"formula": "CrFeP", "space_group": "Pnma", "property": "relaxed structure and formation energy", "method": {"name": "r²SCAN", "program": "dft", "known_error": "On compounds other than oxides and halides in our tests, it missed measured formation enthalpies by 0.06 eV per atom and volumes by 1.6% on average. Its competing phases and elements may have used any of our builds. Put on one zero, their energies agreed within 0.13 meV per atom in nine of ten, but about one magnetic run in fifty ended in another state."}, "notes": ["A learned potential took the relaxation's first steps, and DFT finished it. No distortion of lower symmetry was looked for, except any that an order of spins or orbitals brings, so the crystal may be unstable against one.", "The hull is built from a list of measured and predicted phases of these elements, in the same method. Most of those were relaxed by a learned potential and then loosely by DFT, which in a few left the potential's cell as it was.", "In our tests the cohesive energies of 22 transition metals missed by 0.4 eV per atom on average, and a compound carries its elements' errors in proportion.", "Our list of phases has no other structure of this formula, so none was compared.", "r²SCAN puts the magnetic metals Cr, Fe and Co too low in energy beside many of their compounds, so one that has been made can seem unstable, most of all where that element is among its competing phases. In our tests, the formation energies of CoSb, Co₂P, Zr₂Co, HfCo₂, FeGe, FeSi and Cr₃Si lay about 0.1 to 0.2 eV per atom above measured ones, but those of Pt's alloys with Cr or Fe (CrPt₃, FePt, FePt₃ and Fe₃Pt) lay about as far below.", "r²SCAN's large moments can open a gap in a chalcogenide or pnictide of Fe, Co or Ni that is really a metal, as FeSe is, though a real gap may also be over twice as wide.", "r²SCAN can choose the wrong magnetic order, or give one to a crystal that really has none."], "values": {"formation_energy_eV_per_atom": -0.511, "energy_above_hull_meV_per_atom": 0, "cohesive_energy_eV_per_atom": 4.36, "band_gap_eV": 0.58, "gap_is_direct": false, "least_direct_gap_eV": 0.67, "density_g_per_cm3": 6.71, "volume_Å3_per_atom": 11.45, "magnetic_order": "antiferromagnetic", "kind_of_order_is_decided_in_this_method": true, "net_moment_μB_per_formula_unit": 0.0, "dimensions_of_bonding": 3, "is_polar": false, "nearest_neighbours_Å": {"Fe–P": 2.19, "Cr–P": 2.46}, "neighbours": {"Cr": "5 P (1 at 2.46, 2 at 2.51 and 2 at 2.52 Å), 6 Fe at 2.65 to 2.75 Å and 2 Cr at 2.92 Å [1 more P at 3.28 Å]", "Fe": "4 P (1 at 2.19, 1 at 2.20 and 2 at 2.22 Å), 2 Fe at 2.60 Å and 6 Cr at 2.65 to 2.75 Å [FeP₄ tetrahedron, angles 100 to 116°]", "P": "4 Fe (1 at 2.19, 1 at 2.20 and 2 at 2.22 Å) and 5 Cr (1 at 2.46, 2 at 2.51 and 2 at 2.52 Å)"}, "lowest_mixture_of_other_formulas": [{"formula": "CrP", "space_group": "Pnma", "share_of_atoms": 0.667, "formation_energy_eV_per_atom": -0.571, "structure_is_from": "the Materials Project"}, {"formula": "Fe", "share_of_atoms": 0.333}], "energy_above_that_mixture_meV_per_atom": -130}, "measured": ["Measured at an unlisted temperature: a = 5.833 Å, b = 3.569 Å and c = 6.658 Å (Kumar et al., Pramana, 2004; COD 9013159). The relaxed volume is 0.8% smaller. In the measured cell, the relaxed fractional coordinates put every atom within 0.05 Å of its measured place.", "Measured: volume 11.55 Å³/atom (diffraction)."], "structure": {"cell": {"a": 5.854, "b": 3.576, "c": 6.566}, "sites": [["Cr", "4c", 0.0212, 0.25, 0.175], ["Fe", "4c", 0.1444, 0.25, 0.563], ["P", "4c", 0.2752, 0.25, 0.876]], "relaxed_in": "r²SCAN", "before_relaxation": {"source": "a measured one from the Crystallography Open Database", "space_group": "Pnma", "cell": {"a": 5.833, "b": 3.569, "c": 6.658}, "sites": [["Cr", "4c", 0.0272, 0.25, 0.1715], ["Fe", "4c", 0.1448, 0.25, 0.5613], ["P", "4c", 0.2667, 0.25, 0.8763]]}}, "notes_on_the_results": {"notes": ["Through its 5 P, Cr shares edges with 6 Cr and 6 Fe, and corners with 8 Cr (Cr–P–Cr 135 to 140°) and 8 Fe. Through its 4 P, Fe shares edges with 6 Cr and 2 Fe, and corners with 8 Cr and 8 Fe (Fe–P–Fe 107 to 126°).", "The formation energy is relative to antiferromagnetic bcc Cr, ferromagnetic bcc Fe and black P (measured enthalpies usually start from red P or else from white P, which lies higher).", "The relaxed crystal is itself among the listed phases, one from the Materials Project, and the Materials Project or the COD lists a sample in its space group.", "The band gap is indirect, from a point near k = (0, 0.07, 0) to a point near k = (0.5, 0.2, 0). The least direct gap lies at a point near k = (0, 0.12, 0). Here k is in the reciprocal axes of the conventional cell."]}, "run_times": {"relaxation_and_ground_state": ["r²SCAN single point, 5 runs (12 atoms, spin-polarised): from 86 s (320 k-points, light settings) to 4.1 min (72 k-points) on 4 vCPUs, summing to 15 min.", "r²SCAN single point, 31 runs (spin-polarised, light settings): from 31 s (24 atoms, 160 k-points) to 4.4 min (12 atoms, 320 k-points) on 16 vCPUs (AMD EPYC), summing to 59 min.", "r²SCAN relaxation, 8 runs (spin-polarised): from 12 s (12 atoms, 270 k-points, 4 steps) to 42 s (24 atoms, 160 k-points, 7 steps) on 16 vCPUs (AMD EPYC), summing to 3.2 min.", "r²SCAN single point, 8 runs (12 atoms): from 12 s (320 k-points, light settings) to 39 s (320 k-points, spin-polarised, light settings) on 4 vCPUs, summing to 3.5 min.", "r²SCAN single point, 21 runs (spin-polarised): from 8 s to 21 s (both of those: 12 atoms, 320 k-points, light settings) on 16 vCPUs (AMD EPYC), summing to 5.0 min.", "r²SCAN single point, with its SCF unconverged (12 atoms, 320 k-points, spin-polarised, light settings): 7.5 min on 4 vCPUs (AMD EPYC).", "r²SCAN single point with band energies, 2 runs (12 atoms, 280 k-points, spin-polarised): 18 s (bands at 31 k-points) and 23 s (bands at 171 k-points) on 16 vCPUs (AMD EPYC).", "Together these used 20 vCPU-hours."]}}